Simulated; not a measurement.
{"formula": "YCuOSe", "space_group": "P4/nmm", "property": "Bader charges", "method": {"name": "r²SCAN, with Bader's analysis of the density", "program": "our DFT code", "known_error": "In our tests on over 100 crystals, our DFT code's and VASP's mean charges of an element differed by 0.01 e in the median, and by about 0.3 e at most, in perchlorates, where our DFT code's match a calculation with all the electrons."}, "notes": ["A Bader charge is not an oxidation state: in a salt it's usually smaller, and in an alloy it also counts how the atoms share the space.", "Our own script averages the atoms' charges, and gives any maximum of the density on a bond between two like atoms of a non-metal or metalloid to those atoms.", "The remaining notes are on the crystal's structure and ground state.", "r²SCAN puts Cu's and Ag's filled d levels too high, so such a compound's gap is typically 0.6 to 1.1 eV too narrow, and can close."], "structure": {"origin_choice": 2, "cell": {"a": 3.871, "c": 8.739}, "sites": [["Y", "2c", 0.25, 0.25, 0.3723], ["Cu", "2a", 0.75, 0.25, 0], ["O", "2b", 0.75, 0.25, 0.5], ["Se", "2c", 0.25, 0.25, 0.8185]], "relaxed_in": "r²SCAN", "starting_structure": "a calculated one from the Materials Cloud three-dimensional crystals database, as copied in the data set Massive Atomic Diversity"}, "values": {"mean_charges_e": {"Y": 2.16, "Cu": 0.35, "O": -1.42, "Se": -1.09}, "mean_basin_volumes_Å3": {"Y": 13.5, "Cu": 13.2, "O": 12.6, "Se": 26.2}}, "ground_state": {"method": "r²SCAN", "program": "our DFT code", "energy_above_hull_meV_per_atom": 13, "magnetic_order": "none"}, "run_times": {"this_property": ["Our DFT code, r²SCAN single point with Bader charges (8 atoms, 294 k-points): 6 s on 4 vCPUs (AMD EPYC)."]}}